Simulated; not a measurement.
{"film": "amorphous InGaZnO₄ of low density (4.75 g/cm³)", "defect": "an oxygen vacancy", "method": "Plane-wave PAW DFT in VASP 6.6.1, with the potentials In_d, Ga_d_GW, Zn, O and H, at 450 eV, in a periodic amorphous cell of about 72 metal atoms, made self-consistent at the one k-point (¼, ¼, ¼). Each run begins with a rough one in PBEsol, which in a charged cell gives a BRMIX warning, as it starts from neutral atoms. Every run is a single point at a structure that r²SCAN relaxed in our DFT code, in a cell that a learned potential had quenched. A defect's structure is a minimum from a search about one site. It needn't be the lowest there, nor its charge the stable one. The cell has one defect for about 100 O, and a uniform background cancels any charge. Its O are matched to the perfect film's by the least movement, which also names any vacant site, and a distance from the defect is from the nearest of that site and its H. r²SCAN and LAK are meta-GGAs, and HSE06 is a screened hybrid. A shift is a core electron's binding energy, as XPS sees it, less its element's mean in the perfect cell. An initial-state shift has no hole, and is that of the depth of r²SCAN's 1s level, for the metals too. A shift with the hole comes from the cost in total energy of taking an electron from one atom's O 1s, In 3d, Ga 2p or Zn 2p shell and out of the cell, while the valence electrons relax, without spin, and the atoms and the other core electrons are held. That cost less the 1s level's depth is set against its mean over eight O, or two atoms of that metal, drawn at random from the perfect cell, and the difference is added to the initial-state shift. A defect's cell is aligned with the perfect one on the levels of the half of the atoms that lie furthest from the defect. The atoms described are any hydroxyl's O, the nearest metal to any H on metal and, where electrons are trapped, the nearby metal or pair of metals whose spheres gain most s electrons in r²SCAN. Beside an H, those must also match the metals that hold the electrons in our DFT code. If that leaves no O or no metal, the most changed one is added, which is that within 4 Å whose 1s level the defect moves most, up or down. In, Ga and Zn count as bonded to O within 2.65, 2.35 and 2.5 Å, and to H within 2.45, 2.2 and 2.25, and H to O within 1.3.", "film's_making": "The film is modelled by 8 cubic, periodic and stoichiometric cells of 168 atoms, with no surface and no hydrogen of their own. A learned potential cooled each from a melt, at 10 K/ps from 1,900 to 700 K, in a swollen box that it then released, which left it less dense, with wider voids. r²SCAN relaxed the cells to zero pressure, though a cube keeps a shear stress of about 1 GPa, and aged them: it put a vacancy (neutral, and +2) or a proton at each O, or a hydride beside each metal atom, relaxed, undid that and relaxed again, and kept any form that was over 0.04 eV lower with no O–O or metal–metal bond. A wider search can still find lower ones. A sputtered or ALD film isn't made so, and its structure may differ.", "known_errors": "An initial-state shift can have the wrong sign beside a defect: in our first 450 or so defects, r²SCAN's hole added 0.4 to 1.0 eV at a hydroxyl, and took 0.3 to 1.0 eV from a metal with trapped electrons, 0.2 ± 0.1 from a hydride's metal and 0.1 ± 0.2 from an O beside a vacancy. Beside a charged defect that was alone, with no free carriers, the shifts would be roughly 0.2 eV higher for each positive charge and lower for each negative one, which can be 100% of them, and that isn't added. The few drawn atoms leave the zero of the shifts with a hole unsure by about 0.04 eV, or 8% of a shift of 0.5 eV. In five defects' cells, a cutoff of 600 eV or four k-points moved r²SCAN's shifts by at most 0.01 eV, or 2% of their mean size. Between gases, such shifts were within about 5% of those of PySCF with all electrons, though each metal had only two or three gases. No larger cell was tried, and no second code has repeated a film.", "lab_check": "Against hydroxyls' measured O 1s shifts in eight crystalline hydroxides and oxyhydroxides, r²SCAN's were 14% (0.16 eV) off on average, mostly too small, which passes our bar of 25%. LAK's and HSE06's were 12% off. In amorphous InGaZnO₄, ZnGa₂O₄ and ZnAl₂O₄, seven separations of O 1s from a metal's line, less the same in that metal's own oxide, were 92% (0.23 eV) off in r²SCAN, which misses that bar, though the sources themselves scatter by 0.1 to 0.3 eV. The shifts of metal–metal bonds in GaSe and InSe had the right sign and were 33% too small, but are too few for a test. No shift at a vacancy or a hydride was checked.", "series": "XPS shifts: oxygen vacancies in amorphous InGaZnO₄ of low density (4.75 g/cm³)", "cell": {"name": "cell 6, site 152", "atoms_with_no_defect": "In24 Ga24 Zn24 O96", "side_Å": 13.84, "film's_density_g/cm³": 4.75}, "charge": "0", "metals_about_the_vacant_site_in_the_perfect_film": "InGa", "atoms_within_4_Å_of_the_defect_or_described_below,_by_their_numbers_in_this_cell,_xyz_in_Å": "the vacant site: 0.00 0.00 0.00; In 19: -0.72 -1.40 0.32; Ga 33: -0.72 1.01 -1.06; O 152: 1.80 0.20 2.28; O 100: 0.92 -2.61 0.99; O 157: 0.52 1.39 -2.57; O 155: -0.72 2.83 -0.68; O 97: -0.54 -2.76 -1.37; In 10: 2.56 -1.40 1.27; O 89: -2.38 1.06 -1.92; O 137: 2.03 -1.20 -2.48; O 126: -1.74 -2.16 2.10; Zn 62: 2.06 2.03 2.21; Ga 43: 1.28 0.08 -3.59; Zn 60: 0.61 -2.52 -2.86", "about_this_form": ["The perfect film here is a lower form of the cell, to which the search for this defect led, though the drawn atoms are the first form's."], "atoms": [{"line": "O 1s of atom 152", "is": "the most changed O within 4 Å", "neighbours_(and_how_many_O_each_metal_has)": "Zn at 1.85 Å (3 O), Zn at 1.93 Å (4 O), In at 2.04 Å (4 O)", "from_the_defect_Å": 2.91, "in_the_perfect_film": "Zn at 1.84 Å (3 O), Zn at 1.91 Å (4 O), In at 2.02 Å (4 O)", "moved_from_there_Å": 0.19, "initial-state_shift_in_r²SCAN_eV": 0.39, "of_which_the_change_from_the_perfect_film_eV": 0.29, "shift_with_the_hole_eV": {"r²SCAN": 0.44, "LAK": 0.44, "HSE06": 0.45}}, {"line": "In 3d of atom 19", "is": "a metal with a share of the trapped electrons", "neighbours": "O at 2.15, 2.18 and 2.19 Å; nearest metal Ga at 2.77 Å", "from_the_defect_Å": 1.6, "in_the_perfect_film": "O at 2.01, 2.11, 2.12, 2.13 and 2.37 Å; nearest metal Ga at 3.00 Å", "moved_from_there_Å": 0.42, "s_electrons_gained_in_r²SCAN": 0.11, "initial-state_shift_in_r²SCAN_eV": 0.66, "of_which_the_change_from_the_perfect_film_eV": 0.5, "shift_with_the_hole_eV": {"r²SCAN": 0.21, "LAK": 0.24, "HSE06": 0.19}}, {"line": "Ga 2p of atom 33", "is": "a metal with a share of the trapped electrons", "neighbours": "O at 1.86, 1.87 and 2.00 Å; nearest metal In at 2.77 Å", "from_the_defect_Å": 1.63, "in_the_perfect_film": "O at 1.78, 1.85, 1.87 and 1.93 Å; nearest metal In at 3.01 Å", "moved_from_there_Å": 0.26, "s_electrons_gained_in_r²SCAN": 0.07, "initial-state_shift_in_r²SCAN_eV": 0.38, "of_which_the_change_from_the_perfect_film_eV": 0.58, "shift_with_the_hole_eV": {"r²SCAN": -0.09, "LAK": -0.09, "HSE06": -0.07}}], "other_atoms_within_4_Å": {"columns": "the atom (and its neighbours), its distance from the defect in Å, its initial-state shift in r²SCAN, and the change in that from the perfect film, in eV", "rows": ["O 100 (In2Zn, was In2GaZn) 2.94 -0.02 -0.14", "O 157 (InGa2) 2.97 0.36 0.05", "O 155 (In2Ga) 3.00 -0.32 0.02", "O 97 (InGaZn) 3.13 -0.11 -0.07", "In 10 (4 O) 3.19 0.16 -0.01", "O 89 (InGa2) 3.24 -0.01 -0.07", "O 137 (InGaZn) 3.42 0.16 0.07", "O 126 (InGa2) 3.48 -0.04 -0.14", "Zn 62 (3 O) 3.64 0.41 0.09", "Ga 43 (4 O) 3.81 0.70 0.04", "Zn 60 (4 O) 3.86 -0.23 0.03"]}, "initial-state_shifts_in_r²SCAN_of_the_cell's_95_O": {"mean_change_from_the_perfect_film_of_the_8_within_4_Å_eV": 0.0, "greatest_eV": {"here": 1.81, "at_the_same_sites_in_the_perfect_film": 1.79}, "number_over_+0.8_eV": {"here": 4, "at_the_same_sites_in_the_perfect_film": 4}}, "mean_seconds_for_one_hole_on_16_vCPUs,_with_the_last_two_starting_from_r²SCAN's_orbitals": {"the start in PBEsol": 280, "r²SCAN": 472, "LAK": 558, "HSE06": 2809}, "run_times": ["r²SCAN ground state, with core levels and field gradients, in VASP, 2 runs (167 to 168 atoms): 655 to 736 s each on 16 vCPUs (AMD EPYC).", "single points with a core hole in r²SCAN, then LAK, then HSE06, in VASP, 3 runs (167 atoms): 3,370 to 5,128 s each on 16 vCPUs (AMD EPYC, Intel Xeon).", "LAK ground state, with core levels and field gradients, in VASP (167 atoms): 1,208 s on 16 vCPUs (Intel Xeon).", "HSE06 ground state, with core levels and field gradients, in VASP (167 atoms): 4,452 s on 16 vCPUs (Intel Xeon)."]}